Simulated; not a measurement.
{"formula": "BaSe", "space_group": "Fm-3m", "property": "barrier to an atom's migration", "of": {"atom": "Se", "mechanism": "interstitial", "path": "the easiest"}, "method": {"name": "r²SCAN+rVV10 in a supercell, on paths from nudged elastic bands in the learned potential PET-MAD", "program": "The DFT code, with UPET 0.3.1 and ASE 3.30 for the paths", "known_error": "For insulators' own interstitials we have compared only four barriers with measurements, and plain r²SCAN was 0.2 to 0.4 eV too low for F in three fluorites, and 0.06 for Ag in AgBr."}, "notes": ["The barrier is the least energy, above the lowest form of one isolated interstitial, at which the hops that were found join into an endless path. The energy to make the interstitial, its binding to other defects, and zero-point motion are left out.", "The supercell has 54 atoms and repeats every 14.0 Å, with the crystal's lattice held. The supercell is neutral, but its interstitial may pass charge to the crystal's bands, and a real one may be charged.", "The potential's own figures, the hops' lengths, the neighbours at the saddle and the size corrections come from structures that the learned potential PET-MAD relaxed and DFT didn't. The potential was trained on r²SCAN.", "Each energy has its own size correction, for the strain between the defect and its periodic copies, which the potential finds in a cell of 324 atoms.", "For such a defect a potential can be much farther from DFT than for a simple ion in a salt.", "The search follows a limited number of forms and hops, and can miss a lower path.", "Fixed settings of the search for hops, unless a run says otherwise: BFGS relaxes the defect's forms to 0.015 eV/Å or for 150 steps, whichever comes first. Each hop is first relaxed halfway along, in up to 5 of the roomiest ways past the atoms in between. Only hops that may bear on a barrier, and a few more, get a band, by one of those ways. Another way gets one only if its middle lies below that band's top, so a lower way can be missed. A band starts with 5 to 9 images between its ends, and has springs of 1 eV/Å² and the improved tangent. FIRE moves it to 0.3 eV/Å or for 25 steps, and then, with its top image climbing and looser limits for the others, to 0.04 eV/Å or for 80 steps. A band that passes a resting place is split there. A top image that hasn't settled is then moved on its own, by BFGS. A hop is given up if its ends relax to other places, if over 0.12 eV/Å is left on its top image, or if an atom jumps over 2.2 Å between images. In a larger cell BFGS relaxes each form and saddle to 0.01 eV/Å or for 110 steps, with a saddle kept from moving along its unstable mode, or along its band if none is found. It counts as lost there if its fastest atom's distance to one of its 4 nearest neighbours changes by over 0.3 Å. Any band still running 120 minutes into the search is stopped, and so is any relaxation at 180 minutes.", "Fixed settings of the denser bands in PET-MAD: up to 12 hops that still have no saddle, and may decide the easiest path or the barrier that was asked for, get such bands from two starts, and keep the lower. Those have 7 to 35 images between their ends, whatever number the run has set, and springs of 5 eV/Å². FIRE moves them whole for up to 250 steps, and only then do their top images climb, by BFGS. They are given up 220 minutes into the search, and in this potential the search's other two limits on time are 180 minutes longer than usual.", "Fixed settings of DFT's correction of a hop: it takes up to 10 quasi-Newton steps, which start from the potential's force constants and move no atom over 0.2 Å. They end once the next is predicted to change the energy by under 0.02 eV, or 0.06 after the last that is allowed, and that change is added. A saddle whose first forces reach 0.15 eV/Å (rms) is also tested by a step off it, if any step is left.", "The remaining notes are on the crystal's structure and ground state.", "The gap in r²SCAN+rVV10 is typically 20 to 30% too narrow, by our tests."], "caution": "Some of these results are doubtful; see the notes after them.", "values": {"barrier_eV": 0.01, "path_crosses_the_crystal": "along ⟨110⟩, or along a like direction in a separate row", "hops_calculated_in_DFT": [{"between": "two like forms of the interstitial", "atoms_move_by_Å": [2.32, 1.19, 1.16], "saddle_above_the_lowest_form_eV": 0.01}], "neighbours_of_the_atom_that_moves_farthest": {"at_the_limiting_saddle": "2 Ba at 2.91 Å and 2 Se at 2.61 to 2.65 Å", "nearest_other_atom_there": "Ba at 3.86 Å", "nearest_Ba_there_had_they_not_moved": "2.34 Å"}, "size_correction_in_the_barrier_eV": 0.05, "by_the_learned_potential_alone": {"barrier_eV": 0.16, "energies_along_the_limiting_hop_without_size_correction_eV": [0.01, 0.04, 0.09, 0.12, 0.09, 0.04, 0.01], "limiting_hop_bows_by_Å": 0.0}}, "structure": {"cell": {"a": 6.609}, "sites": [["Ba", "4a", 0, 0, 0], ["Se", "4b", 0.5, 0.5, 0.5]], "relaxed_in": "r²SCAN+rVV10", "starting_structure": "a measured one from the Crystallography Open Database"}, "ground_state": {"method": "r²SCAN+rVV10", "program": "dft", "energy_above_hull_meV_per_atom": 0, "magnetic_order": "none"}, "notes_on_the_results": {"notes": ["As the potential relaxes it, without DFT, the interstitial is a pair of Se atoms 2.35 Å apart, in place of one on a site of Se.", "For the interstitial and the saddle, DFT's energy is that of a structure which the potential relaxed and DFT didn't, since DFT's forces on it were already small.", "The interstitial and the saddle were both started with a spin, and ended with none.", "On the potential's interstitial and saddle, r²SCAN+rVV10 found forces of 0.04 eV/Å (rms), for which the change from relaxing, under 0.02 eV, was only estimated.", "Of 7 candidate hops, the potential has a finished band for each. With no correction for the cell's size, it has the limiting hop's top at 0.12 eV. The lowest hops that this calculation left to the potential are one in which the interstitial only turns in place, 2 atoms moving by 1.19 and 1.16 Å, with its top at 0.35 eV; one in which the interstitial only turns in place, 2 atoms moving by 1.68 and 1.64 Å, at 0.44 eV.", "Joining hops into one network in all three directions takes 0.30 eV, by a calculation that rests partly on structures which only the potential relaxed.", "In the supercell the potential has 0.12 eV for the saddle that limits its own easiest path, and on the same structures, with no atom moved, a second potential, PET-OMat, has −0.02 eV."]}, "run_times": {"this_property": ["The learned potential PET-MAD, relaxations and nudged elastic bands for an interstitial's hops, then single points of the smaller cell in PET-OMat (55 atoms, at least 7 paths, minima and saddles relaxed again with 325 atoms): 7.1 min on 16 vCPUs (AMD EPYC).", "The learned potential PET-MAD, finite-difference Hessian to precondition DFT's steps, 2 runs (55 atoms): 28 to 42 s each on 4 vCPUs (AMD EPYC).", "r²SCAN+rVV10 single point, 2 runs (55 atoms, 1 k-point, spin-polarised): 42 to 44 s each on 16 vCPUs (Intel Xeon).", "Together these used 2.4 vCPU-hours."]}}